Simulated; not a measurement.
{"formula": "Y2Ru5InB2", "space_group": "P4/mbm", "property": "optical response and colour of a metal", "method": {"name": "r²SCAN", "program": "dft", "known_error": "In our tests on 21 metals, its reflectance near 633 nm missed the measured one by 4 percentage points in the median, but by 19 to 28 in copper, TiN and AuAl₂, and in an earlier test by 38 in VN."}, "notes": ["The spectrum is that of independent particles, without local fields or spin–orbit coupling. The free electrons' damping isn't calculated, but taken as 0.1 eV. The transitions between bands are smeared by 0.1 eV, and their lifetimes, which would smooth peaks and dips, are left out.", "A reflectance is a flat surface's at normal incidence, and the colour is that of its mirror reflection in daylight. They and ε are means over polarisations. The film is free-standing and has that mean ε, and the sunlight is AM1.5G. The sphere is far smaller than the wavelength, and a value for a range is a mean over photon energy. The dip is the lowest clear local minimum from 390 to 750 nm, and its place is only rough.", "The lowest plasmon is taken as the first energy at which ε₁ rises through zero with an ε₂ under 2, or under 5 if that zero is sharp. The strongest peak of energy loss can lie far higher. Over 8 eV ε₁ often grazes zero, so the plasmon can be many eV wide, and another zero could have counted. Its energy hasn't been tested against measurement."], "structure": {"cell": {"a": 9.695, "c": 3.134}, "sites": [["Y", "4g", 0.1765, 0.6765, 0], ["Ru", "2c", 0, 0.5, 0.5], ["Ru", "8j", 0.0701, 0.2264, 0.5], ["In", "2a", 0, 0, 0], ["B", "4g", 0.3785, 0.8785, 0]], "relaxed_in": "r²SCAN", "starting_structure": "a calculated one from the Alexandria database"}, "values": {"unscreened_plasma_energy_of_free_electrons_eV": 3.55, "least_unscreened_plasma_energy_over_polarisations_eV": 2.56, "polarisation_of_plasmon_and_onset": "along c", "lowest_plasmon_eV": 13.2, "interband_onset_eV": null, "reflectance_percent": {"450 nm": 43, "550 nm": 38, "633 nm": 50, "650 nm": 53}, "permittivity_at_633_nm": {"ε1": -2.1, "ε2": 13}, "dip_in_reflectance": {"wavelength_nm": 520, "reflectance_percent": 37}, "interband_ε2": {"0.5 eV": 59, "0.75 eV": 47, "1 eV": 45, "1.25 eV": 26, "1.5 eV": 22, "2 eV": 12, "3 eV": 17, "5 eV": 10}, "plasmonic_quality_−ε1/ε2_at_633_nm": 0.17, "colour_CIELAB": {"L*": 70, "a*": 10, "b*": -2, "C*": 10}, "sunlight_absorbed_by_an_opaque_piece_percent": 44, "daylight_through_a_10_nm_film_percent": 37, "width_of_hyperbolic_range_eV": 0.0, "absorption_of_a_small_sphere_in_water_um2_per_um3": {"400 to 700 nm": 15, "700 to 1350 nm": 5.8}, "mean_interband_ε2_from_800_to_2500_nm": 38}, "ground_state": {"method": "r²SCAN", "program": "dft", "energy_above_hull_meV_per_atom": 21, "magnetic_order": "none"}, "notes_on_the_results": {"notes": ["The free electrons' plasma energy is 3.55 eV (2.6 across c and 5.0 along c). The plasmon is given for light polarised along c, where the crystal conducts best. That polarisation's ε₁ first rises through zero at 1.44 eV, but with an ε₂ of 19 that is too damped to count as a plasmon. The lowest zero that is sharp, or has little loss, is the plasmon at 13.20 eV.", "Up to 8 eV, the mean ε₂ of the transitions between bands has a local peak of 17 at 3.1 eV. For light polarised along c, the ε₂ of the transitions between bands is already over 1 at 0.3 eV, the lowest energy that is looked at, so no onset is given. A clear window, in which it stays under 1 just above the plasmon, is looked for only where the plasmon lies under 5 eV.", "Between 0.5 and 5 eV, a small sphere of it in water absorbs with its most prominent peak at 2.06 eV, where its cross-section for each volume is 18 μm² per μm³ and ε is −0.45 + 10i for the polarisation that absorbs most. By 5 eV that cross-section has risen further, to 52. The sphere's plasmon needs ε₁ near −3.5 and a small ε₂.", "From 4.09 eV to 4.92 eV, ε₁ is negative for one polarisation and positive for another, and that is the widest of several such stretches. But to count as hyperbolic it has to be larger in size than ε₂ in both, and no such range is 0.05 eV wide. Within that stretch it comes nearest at 4.36 eV, where ε is 2.8 + 9.7i across c and −3.3 + 13i along c."]}, "run_times": {"this_property": ["r²SCAN single point with independent-particle optics (20 atoms, 224 k-points, 112-point k-mesh for the optics, 284 bands, k·p interpolation between the k-points): 3.8 min on 4 vCPUs (Intel Xeon)."]}}